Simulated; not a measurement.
{"formula": "C8H10BaN4O8", "space_group": "P-1", "property": "Bader charges", "method": {"name": "r²SCAN+rVV10, with Bader's analysis of the density", "program": "our DFT code", "known_error": "In our tests on over 100 crystals, our DFT code's and VASP's mean charges of an element differed by 0.01 e in the median, and by about 0.3 e at most, in perchlorates, where our DFT code's match a calculation with all the electrons."}, "notes": ["Sites are numbered by element in the order of the structure's list, and are given only where an element's atoms differ by 0.05 e or more.", "A Bader charge is not an oxidation state: in a salt it's usually smaller, and in an alloy it also counts how the atoms share the space.", "Our own script averages the atoms' charges, and gives any maximum of the density on a bond between two like atoms of a non-metal or metalloid to those atoms.", "The remaining notes are on the crystal's structure and ground state.", "The gap in r²SCAN+rVV10 is typically 20 to 30% too narrow, by our tests."], "structure": {"cell": {"a": 7.329, "b": 9.653, "c": 9.749, "alpha": 64.34, "beta": 71.92, "gamma": 81.04}, "sites": [["Ba", "2i", 0.2135, 0.385, 0.1118], ["C", "2i", 0.1069, 0.3017, 0.7932], ["C", "2i", 0.0971, 0.2745, 0.559], ["C", "2i", 0.149, 0.1189, 0.628], ["C", "2i", 0.187, 0.0568, 0.7746], ["C", "2i", 0.3056, 0.9397, 0.2011], ["C", "2i", 0.3398, 0.8783, 0.35], ["C", "2i", 0.3952, 0.7248, 0.4195], ["C", "2i", 0.3923, 0.6902, 0.1883], ["O", "2i", 0.0828, 0.3822, 0.8687], ["O", "2i", 0.0649, 0.3451, 0.4252], ["O", "2i", 0.1648, 0.663, 0.8315], ["O", "2i", 0.2417, 0.9191, 0.8466], ["O", "2i", 0.2546, 0.0765, 0.1273], ["O", "2i", 0.4273, 0.6577, 0.5547], ["O", "2i", 0.4356, 0.2052, 0.2996], ["O", "2i", 0.4221, 0.6077, 0.1132], ["N", "2i", 0.0784, 0.3595, 0.6475], ["N", "2i", 0.1638, 0.1523, 0.8519], ["N", "2i", 0.3309, 0.8386, 0.1279], ["N", "2i", 0.4201, 0.636, 0.334], ["H", "2i", 0.0327, 0.4741, 0.6066], ["H", "2i", 0.1933, 0.1116, 0.9608], ["H", "2i", 0.1876, 0.7601, 0.8328], ["H", "2i", 0.1615, 0.0476, 0.5656], ["H", "2i", 0.2475, 0.6612, 0.732], ["H", "2i", 0.3255, 0.9522, 0.4099], ["H", "2i", 0.3039, 0.8765, 0.0188], ["H", "2i", 0.4535, 0.8483, 0.7439], ["H", "2i", 0.4722, 0.5236, 0.38], ["H", "2i", 0.477, 0.2419, 0.3639]], "relaxed_in": "r²SCAN+rVV10", "starting_structure": "a measured one from the Crystallography Open Database"}, "values": {"mean_charges_e": {"Ba": 1.73, "C": 1.14, "O": -1.28, "N": -1.36, "H": 0.48}, "charges_of_unlike_sites_e": {"C1": 2.02, "C2": 1.3, "C3": 0.03, "C4": 1.26, "C5": 1.29, "C6": 0.01, "C7": 1.26, "C8": 2.0, "H1": 0.53, "H2": 0.54, "H3": 0.63, "H4": 0.08, "H5": 0.63, "H6": 0.1, "H7": 0.53, "H8": 0.62, "H9": 0.54, "H10": 0.62}, "mean_basin_volumes_Å3": {"Ba": 24.5, "C": 6.7, "O": 16.7, "N": 13.3, "H": 2.8}}, "ground_state": {"method": "r²SCAN+rVV10", "program": "our DFT code", "energy_above_hull_meV_per_atom": 69, "magnetic_order": "none"}, "run_times": {"this_property": ["Our DFT code, r²SCAN+rVV10 single point with Bader charges (62 atoms, 80 k-points): 42 s on 16 vCPUs (AMD EPYC)."]}}